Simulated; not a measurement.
{"formula": "TaRu3", "space_group": "I4/mmm", "property": "orbital make-up of the electronic states", "method": {"name": "r²SCAN, with Löwdin's projections of the states", "program": "our DFT code", "known_error": "In our tests on 61 crystals, our DFT code and VASP agreed within 0.05 eV on a centre and 1 point on a share nine times in ten, but another choice of orbitals often changes a share by 10 to 60% of itself, and typically moves a centre by 0.1 eV, or by 0.3 for an early metal's d and 0.7 for a metal's p."}, "notes": ["Our DFT code projects the states on free atoms' orbitals, made orthogonal by Löwdin's method, and our own script averages over energy, so counts and shares are approximate.", "A shell's centre is the mean energy of the middle 80% of its filled states, over all its element's atoms, and its marks are the means around their 10% and 90% points. Its count includes its share of the bonds, so a formally empty shell has one too.", "Energies are from the Fermi level, and states are counted down to −12 eV, or −17 for Ta 5d. A shell may have gaps between its marks, so its centre is a mean and needn't be a level. Weight in a distant band can pull a mark far out, and the centre too.", "Densities of states are of both spins, and are converged to about 5%, except beside narrow peaks and in dips. Those at the Fermi level are averaged over about 0.1 eV, so beside a steep edge they take in its tail.", "The rest of the states lies in shells that aren't named, such as most elements' outer s, or in no orbital, as between the atoms. Most metals' empty p shells aren't projected on, so their neighbours' counts and shares take in part of that weight.", "These states are calculated without spin–orbit coupling, which would split Ta 5d."], "caution": "The crystal's structure or ground state is in some doubt; see the notes after the results.", "values": {"filled_shells": {"Ta 5d": {"electrons_per_atom": 3.8, "centre_eV": -2.93, "lower_mark_eV": -5.1, "upper_mark_eV": -0.7}, "Ru 4d": {"electrons_per_atom": 7.2, "centre_eV": -2.7, "lower_mark_eV": -5.0, "upper_mark_eV": -0.6}}, "states_at_the_fermi_level_per_eV_per_atom": 0.98, "mean_states_per_eV_per_atom_in_ranges_from_the_fermi_level": {"−1.5 to 0 eV": 1.26, "−0.3 to 0 eV": 1.18, "0 to 0.3 eV": 0.83, "0 to 1.5 eV": 0.66}, "shares_at_the_fermi_level_percent": {"Ru 4d": 79, "Ta 5d": 11, "the rest": 10}, "states_at_the_fermi_level_per_eV_per_atom_of_its_element": {"Ta 5d": 0.44, "Ru 4d": 1.02}}, "structure": {"cell": {"a": 3.856, "c": 15.658}, "sites": [["Ta", "4e", 0, 0, 0.1196], ["Ru", "4c", 0, 0.5, 0], ["Ru", "4d", 0, 0.5, 0.25], ["Ru", "4e", 0, 0, 0.3716]], "relaxed_in": "r²SCAN", "starting_structure": "a calculated one from the Alexandria database"}, "ground_state": {"method": "r²SCAN", "program": "our DFT code", "energy_above_hull_meV_per_atom": 83, "magnetic_order": "none"}, "notes_on_the_results": {"notes": ["Within 1.5 eV of the Fermi level the density of states, per eV and atom and averaged over about 0.1 eV, is highest (1.84) at the lower end of that range. Within 1.5 eV of the Fermi level it is lowest (0.43) at +1.25 eV.", "The remaining notes are on the crystal's structure and ground state.", "Another structure of this formula, one from the Materials Project in space group Pm-3m, lies 18 meV per atom below the crystal."]}, "run_times": {"this_property": ["Our DFT code, r²SCAN single point with density of states (8 atoms, 10×10×10 k-mesh, 18×18×18 k-mesh for the density of states): 22 s on 16 vCPUs (AMD EPYC)."]}}